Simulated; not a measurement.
{"property": "capture of carriers at a defect's level", "host": "rutile TiO₂", "formula": "TiO2", "space_group": "P4_2/mnm", "defect": "Ru on a site of Ti", "symbol": "Ru_Ti", "level": "(0/-1)", "series": ["Capture at the levels of Ru_Ti in rutile TiO₂", "Capture at the (0/-1) level of Ru_Ti in rutile TiO₂, alone and with a neighbouring defect", "Capture at the (0/-1) level of defects on a site of Ti in rutile TiO₂", "Capture at the (0/-1) level of Ru on a cation's site, in several hosts"], "method": "Every value is calculated by DFT, and not measured, in our plane-wave PAW DFT code. Each is under its method's name: the screened hybrid HSE06; DD-r²SCAN, which is r²SCAN with a share of 1/ε∞ = 0.143 of unscreened exact exchange; the middle-range hybrid HISS; or plain r²SCAN, whose gap is too narrow. The cell has 144 sites, on r²SCAN's lattice, with one mean-value k-point and smooth cutoffs centred on 510 eV (HSE06 and HISS) and 540 eV (DD-r²SCAN and r²SCAN). Each charge's start came from a search of many sites, shapes and spins in r²SCAN and HSE06. HSE06 relaxed those starts. To find two states that a downhill path joins, one charge's structure is then given the other charge and relaxed. Each method relaxed both states at those spins, and followed each along the line through the minima, with closed shells kept unpolarised. Lower electronic states were searched for at both minima's structures, and not at the other points. The points take a looser SCF tolerance than the default, which moved a test's energy by under 0.2 meV. Where the carrier leaves its orbital on the defect, the difference of the two curves is extended as a straight line. Levels have Kumagai and Oba's correction (Phys. Rev. B 89, 195205), and count from that method's own band edges. The ions beyond the cell are added, as a second vibration that a point charge displaces, to the relaxation energies, Huang–Rhys factors, light, barriers and cross-sections. Cross-sections follow Alkauskas, Yan and Van de Walle (Phys. Rev. B 90, 075202), on each method's anharmonic curves. All take HSE06's electron–phonon coupling with the bands within 26 meV of the edge, uncorrected for the cell's charge, and a point charge's Sommerfeld factor at HSE06's harmonic mean mass. That analysis is by our own code. There is no spin–orbit coupling, dispersion term, vibrational entropy or narrowing of the gap by vibrations.", "lab_check": {"result": "This kind missed most of the marks that were set before it was compared with measurements. Only its levels passed. The figures are HSE06's, mostly for Si, Ge and GaN, and no gate oxide or silicon nitride was checked.", "levels": "Passed in HSE06 and DD-r²SCAN, and missed in the other two. 55 of 57 were found, and missed by 0.13 eV on average (10% of the gap), and by up to 0.67. DD-r²SCAN's missed by 0.13, HISS's by 0.18 and r²SCAN's by 0.28. Differences within a host missed by 0.14 eV, which is 90% of their mean size, though those over 0.2 eV had the right sign in 93% of pairs. The only three in oxides (Ga₂O₃ and ZnO) were all about 0.4 eV too shallow (34 to 71% of their depth). HSE06's gaps of GaN and AlN are 8% too narrow, and the other hybrids' 5 to 16% too wide. Oxides' gaps may be further off.", "relaxation_energies": "Missed. 20 were too large by 0.17 eV on average (53% of the measured mean), as an offset and not a factor, and the other hybrids' were larger still. In GaN about 0.07 eV of that comes from how the measured ones are defined. Changes within a host were good to 28%, and those over 0.1 eV had the right sign in 96% of pairs. Ten phonon energies were 37% too low, largely as they leave out the ions beyond the cell.", "light": "Missed. All 16 energies were too low, by 0.45 eV on average (17%; DD-r²SCAN's missed by 12% and HISS's by 11%) and by up to 1.3 in ZnO, though changes over 0.2 eV within a host all had the right sign. Ten widths in GaN were within 11% on average, but their order was unreliable.", "cross_sections": "Missed badly. 30 of 44 got a value. The 16 that release under three times their relaxation energy were off by a median factor of 10, and by up to 10⁵. The other 14 were off by a median factor of about 6,000, and by up to 10¹⁰ or more, nearly all too low, as were all 7 at attractive centres.", "barriers": "Missed. The cross-sections' own had a value for only 11, which missed by 0.02 eV on average, or as much as their size. Of the 16 classical barriers on the curves, 8 were under 0.1 eV, and the rest were 0.12 to 2.3 eV. So a high barrier or a small cross-section here doesn't show that the real capture is slow."}, "known_error": "A random sample, of 69 levels of 25 defects, was repeated in HSE06 in a cell about twice as large, at one k-point. In gaps over 2 eV the levels moved by 0.3% of the gap on average, the relaxation energies by 1.5% of their mean and the barriers by 5% of theirs. In narrower gaps those were 1.3%, 7% and 27%, the last mostly in a few cases. Cross-sections typically moved under twofold, but at worst by over 10⁵ (in Ge). By the later, fuller set of those repeats, about one in nine distances between the minima, and one in seven Huang–Rhys factors, moved by 10% or more. Searching 26 crossings in all coordinates changed their barriers by about 20% of their mean, and lowered 5 by over 0.1 eV. In a small cell, VASP's HSE06 repeated 172 sums of the two relaxation energies to 0.3% of their mean in the wider gaps, and to 0.5% in the narrower. In one more it ended in another electronic state, and was 55% higher. A barrier that rests on an extended curve is rough. Searching 47 defects again, with three times the random moves, found a state that was over 0.1 eV lower at 5 of their 154 stable charges (3%), all in oxides.", "definitions": "Q is the mass-weighted distance along the straight line from the higher charge's minimum (x = 0) to the lower's (x = 1). A charge's relaxation energy is its energy at the other's structure above its own minimum. Its phonon energy is from the cell's curvature along Q about that minimum, and its Huang–Rhys factor counts the phonons in its relaxation. A barrier on the curves is the least classical energy at which the two states meet, with the carrier at its band's edge. Tunnelling or a crossing off the line can make a real activation energy far lower, and a repulsive centre's field adds to it. Marcus's is (released − λ)²/4λ, for the mean relaxation energy λ, where the two are within twofold. A capture is inverted if it releases more than the final charge's relaxation energy. Light's energies are vertical ones, between the level and that band's edge. They're given where they lie in the gap and both charges keep the carrier on the defect, and don't show that it glows. A width is at half height, for a Gaussian. It takes one vibration along the line for all those in the cell, and so is narrower than they would give wherever soft and stiff ones both take part. A cross-section is for direct capture by many phonons alone, into one final structure, and is the coefficient over √(3kT/m), with the density-of-states mass. It leaves out capture through excited or hydrogen-like states, other vibrations, Auger capture and light, so a real one can be far larger. The carrier is taken to be in its band, though many oxides trap holes by themselves. A host's atom between the sites, with an empty site beside it, has sometimes just swung aside by about 1 Å, with its bonds whole. A small v is a vacancy.", "notes_with_values_in_HSE06_unless_they_name_another_method": ["This host has a very soft polar vibration, so its values depend more than most on the cell and the lattice.", "In this host HSE06 traps a hole with no defect, about 0.23 eV from its band's edge, and an electron about 0.21 eV from its own. So a defect binds one only by as much as its level is deeper than that."], "band_gap_eV": {"HSE06": 3.42, "DD-r²SCAN": 3.47, "HISS": 4.16, "r²SCAN": 2.22}, "level_above_valence_band_eV": {"HSE06": 2.16, "DD-r²SCAN": 2.25, "HISS": 2.57, "r²SCAN": 1.56}, "distance_between_the_minima_u½Å": {"HSE06": 1.49, "DD-r²SCAN": 1.37, "HISS": 1.07, "r²SCAN": 1.34}, "longest_move_of_an_atom_Å": {"HSE06": 0.07, "DD-r²SCAN": 0.07, "HISS": 0.06, "r²SCAN": 0.06}, "part_of_each_relaxation_energy_from_ions_beyond_the_cell_eV": 0.26, "states": [{"charge": 0, "net_spin_μB": 2, "structure_in_HSE06": "One Ru lies on a 6-fold site of Ti, with 6 O at 1.94 to 2.00 Å.", "relaxation_energy_eV": {"HSE06": 0.73, "DD-r²SCAN": 0.7, "HISS": 0.82, "r²SCAN": 0.58}, "phonon_energy_meV": {"HSE06": 42, "DD-r²SCAN": 45, "HISS": 65, "r²SCAN": 39}, "Huang_Rhys_factor": {"HSE06": 14.0, "DD-r²SCAN": 13.0, "HISS": 11.0, "r²SCAN": 11.0}}, {"charge": -1, "net_spin_μB": 1, "structure_in_HSE06": "One Ru lies on a 6-fold site of Ti, with 6 O at 2.00 to 2.04 Å.", "relaxation_energy_eV": {"HSE06": 0.71, "DD-r²SCAN": 0.67, "HISS": 0.81, "r²SCAN": 0.54}, "phonon_energy_meV": {"HSE06": 42, "DD-r²SCAN": 44, "HISS": 64, "r²SCAN": 37}, "Huang_Rhys_factor": {"HSE06": 13.0, "DD-r²SCAN": 12.0, "HISS": 11.0, "r²SCAN": 10.0}}], "electron_capture": {"reaction": "Ru_Ti(0) + e⁻ → Ru_Ti(-1)", "centre": "neutral", "energy_released_eV": {"HSE06": 1.26, "DD-r²SCAN": 1.23, "HISS": 1.59, "r²SCAN": 0.65}, "barrier_rests_on_an_extended_curve_in": "DD-r²SCAN and r²SCAN", "barrier_on_the_curves_eV": {"r²SCAN": 0.01}, "Marcus's_barrier_eV": {"HSE06": 0.1, "DD-r²SCAN": 0.11, "HISS": 0.18, "r²SCAN": 0.0}, "emitted_light_eV": {"HSE06": 0.56, "DD-r²SCAN": 0.55, "HISS": 0.78, "r²SCAN": 0.11}, "its_width_at_0_K_eV": {"HISS": 0.57}, "absorbed_light_that_frees_the_carrier_eV": {"HSE06": 1.99, "DD-r²SCAN": 1.93, "HISS": 2.41, "r²SCAN": 1.24}, "direct_multiphonon_cross_section_at_300_K_cm²": {"HSE06": 2.9e-17, "DD-r²SCAN": 2.7e-17, "HISS": 4.8e-18, "r²SCAN": 2.5e-16}, "its_range_among_the_hybrids_in_decades": 0.8, "in_HSE06": {"coupling_eV_per_u½Å": 0.0081, "coupling_taken_at": "Ru_Ti(-1)", "Sommerfeld_factor_at_300_K": 1.0, "coefficient_at_300_K_cm³_per_s": 3.6e-10, "cross_section_cm²": {"150 K": 2.9e-17, "450 K": 3.6e-17}, "its_activation_energy_near_300_K_eV": 0.01}}, "hole_capture": {"reaction": "Ru_Ti(-1) + h⁺ → Ru_Ti(0)", "centre": "attractive", "energy_released_eV": {"HSE06": 2.16, "DD-r²SCAN": 2.25, "HISS": 2.57, "r²SCAN": 1.56}, "Marcus's_barrier_eV": {"HSE06": 0.72, "DD-r²SCAN": 0.88, "HISS": 0.94, "r²SCAN": 0.44}, "emitted_light_eV": {"HSE06": 1.43, "DD-r²SCAN": 1.55, "HISS": 1.74, "r²SCAN": 0.98}, "its_width_at_0_K_eV": {"HSE06": 0.5, "DD-r²SCAN": 0.5, "HISS": 0.58, "r²SCAN": 0.46}, "absorbed_light_that_frees_the_carrier_eV": {"HSE06": 2.86, "DD-r²SCAN": 2.92, "HISS": 3.38, "r²SCAN": 2.1}, "doubts_on_the_cross_section": "The coupling along the line is very weak, as it is where symmetry forbids it, so other vibrations, or a band just past the edge, may carry the capture. An attractive centre often captures much faster through its hydrogen-like states.", "direct_multiphonon_cross_section_at_300_K_cm²": {"HSE06": "under 1e-24", "DD-r²SCAN": "under 1e-24", "HISS": "under 1e-24", "r²SCAN": 5.3e-23}, "in_HSE06": {"coupling_eV_per_u½Å": 0.0002, "coupling_taken_at": "Ru_Ti(-1)", "Sommerfeld_factor_at_300_K": 1.3}}, "agreement_between_methods": {"the_level_lies": {"in the gap's upper half": "HSE06, DD-r²SCAN, HISS and r²SCAN"}, "the_lower_barrier_on_the_curves_is": {"the electron's": "HSE06, DD-r²SCAN, HISS and r²SCAN"}, "the_electron's_capture_is": {"inverted": "HSE06, DD-r²SCAN, HISS and r²SCAN"}, "the_hole's_capture_is": {"inverted": "HSE06, DD-r²SCAN, HISS and r²SCAN"}, "range_of_λ_among_the_hybrids_as_percent_of_its_mean": 17}, "atoms_in_HSE06": {"orbital_that_takes_the_carrier": "By Löwdin's projections at x = 0.5 and one k-point, which can make like atoms differ, it has 72% on Ru1 (mostly d), and 1% on the half of the atoms that is furthest from the defect.", "bonds_and_near_distances_that_change_most_Å_from_0_to_-1": ["O1–Ti4 2.034 → 1.952", "Ti3–O2 2.030 → 1.951", "O7–Ti1 1.969 → 2.030", "O1–Ru1 1.944 → 2.002", "O8–Ti1 1.986 → 2.040", "O2–Ru1 1.948 → 2.003"], "columns": "atom | place at x = 0, in Å from the defect's middle | move to x = 1, in Å | moments at x = 0 and 1, in μB | Bader charges likewise", "nearest_atoms": ["Ru1 | 0.00 0.00 0.00 | 0.00 0.00 0.00 | 1.48 0.82 | 1.99 1.67", "O1 | -1.38 -1.37 0.01 | -0.04 -0.04 -0.01 | 0.10 0.04 | -1.16 -1.16", "O2 | 1.38 1.38 -0.01 | 0.04 0.04 0.01 | 0.10 0.04 | -1.16 -1.16", "O3 | 0.92 -0.91 -1.53 | 0.03 -0.03 -0.02 | 0.05 0.01 | -1.15 -1.15", "O4 | 0.91 -0.91 1.53 | 0.02 -0.03 0.02 | 0.05 0.01 | -1.14 -1.15", "O5 | -0.92 0.92 1.53 | -0.03 0.03 0.02 | 0.04 0.01 | -1.15 -1.15", "O6 | -0.92 0.92 -1.53 | -0.03 0.03 -0.02 | 0.04 0.01 | -1.14 -1.15", "Ti1 | -0.03 -0.01 -2.92 | 0.01 0.00 0.07 | 0.01 0.00 | 2.46 2.43", "Ti2 | 0.02 0.04 2.93 | 0.00 0.01 -0.07 | 0.00 0.00 | 2.46 2.44", "Ti3 | 2.32 2.36 1.50 | 0.00 0.00 -0.04 | 0.01 0.01 | 2.45 2.45", "Ti4 | -2.36 -2.33 -1.49 | 0.00 0.01 0.04 | 0.01 0.01 | 2.45 2.45", "O7 | -0.89 0.90 -4.44 | 0.00 0.00 0.00 | 0.00 0.00 | -1.23 -1.24", "O8 | 0.90 -0.89 -4.44 | 0.00 0.00 0.00 | 0.00 0.00 | -1.23 -1.23"]}, "curves_in_HSE06": {"columns": "x | Q in u½Å | the cell's energy in eV above its own minimum, of Ru_Ti(0) | of Ru_Ti(-1). Brackets mark a point that the curve leaves out, as one charge's electrons are changing their state there or before it, and a dash one that wasn't obtained.", "points": ["-2.32 | -3.45 | 2.604 | –", "-1.71 | -2.55 | 1.404 | –", "-1.12 | -1.67 | 0.603 | (1.782)", "-0.55 | -0.81 | 0.141 | 1.050", "0.00 | 0.00 | 0.000 | 0.449", "0.25 | 0.37 | 0.029 | 0.255", "0.50 | 0.74 | 0.117 | 0.114", "0.75 | 1.12 | 0.264 | 0.029", "1.00 | 1.49 | 0.469 | 0.000", "1.55 | 2.31 | 1.134 | 0.144", "2.12 | 3.16 | 2.126 | 0.608", "2.69 | 4.01 | 3.436 | 1.409", "3.28 | 4.88 | (4.712) | 2.611"]}, "host_crystal": {"primitive_cell_Å": ["0.0000 0.0000 2.9532", "4.5962 0.0000 0.0000", "0.0000 4.5962 0.0000"], "supercell_matrix": [[3, 0, 2], [-3, 2, 0], [-3, 0, 2]], "nearest_image_Å": 12.8, "means_over_directions_in_r²SCAN": {"optical_permittivity": 7.0, "static_permittivity": 562.0, "mean_longitudinal_optical_phonon_meV": 95}, "masses_of_one_band_and_valley_in_HSE06": {"electron": {"density_of_states": 0.89, "harmonic_mean": 0.84}, "hole": {"density_of_states": 2.6, "harmonic_mean": 2.6}}}, "run_times": ["HSE06 relaxation and search for lower electronic states in our DFT code, 3 runs (144 atoms): 49 to 82 s each on one H100.", "HSE06 in our DFT code: both charges' relaxations, the points of both curves, and the searches for lower electronic states (144 atoms): 294 s on one H100.", "HSE06 relaxation of the perfect supercell, and band edges in the primitive cell, in our DFT code (144 atoms): 18 s on one H200.", "HSE06 electron–phonon couplings with the band edges in our DFT code (144 atoms): 94 s on one H100.", "DD-r²SCAN in our DFT code: both charges' relaxations, the points of both curves, and the searches for lower electronic states (144 atoms): 281 s on one H100.", "DD-r²SCAN relaxation of the perfect supercell, and band edges in the primitive cell, in our DFT code (144 atoms): 30 s on one H200.", "HISS in our DFT code: both charges' relaxations, the points of both curves, and the searches for lower electronic states (144 atoms): 348 s on one H100.", "HISS relaxation of the perfect supercell, and band edges in the primitive cell, in our DFT code (144 atoms): 29 s on one H100.", "r²SCAN in our DFT code: both charges' relaxations, the points of both curves, and the searches for lower electronic states (144 atoms): 1,239 s on 32 vCPUs (Intel Xeon 6975P-C).", "r²SCAN relaxation of the perfect supercell, and band edges in the primitive cell, in our DFT code (144 atoms): 14 s on 32 vCPUs (AMD EPYC)."]}